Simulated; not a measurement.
{"material": "amorphous Sn₇₄Ga₁₈Zn₈ oxide", "family": "amorphous oxide semiconductors", "design": {"base": "Sn", "second": "Zn", "second_percent": 8, "third": "Ga", "third_percent": 18, "fourth": null, "fourth_percent": 0}, "nominal_atomic_percent": {"Ga": 6.36, "O": 64.66, "Sn": 26.15, "Zn": 2.83}, "method": "One cell of this glass, which learned potentials quenched from the melt and DFT then relaxed. One cell's values scatter about the glass's. Springs kept the hot anions from pairing. So fast a quench leaves more disorder than a real glass has, and the composition may really crystallise or unmix. VASP then calculated the cells in r²SCAN+rVV10 at one k-point, without spin. A cell counts as relaxed if no force is over 0.15 eV/Å. A learned potential proposes how the ions follow a strain or a field, and directions in which it slides are pinned. That can leave one cell's modulus a fifth too high. The moduli are Voigt's averages, an upper bound. Neighbours are counted within 1.32 times the cation's usual distance to its three nearest anions, and their means are over the cations. The mean bond length averages each kind of bond's median. The formation energy is from the elements' crystals and molecules, whose runs had their own cutoff and k-meshes, with no correction. The electrons' responses are plain r²SCAN's. ε∞ is from our DFT code, by perturbation theory on a 3×3×3 mesh, with the cells as VASP had relaxed them. The ions' part of κ is VASP's, with Born charges from a finite field at one k-point. The spectrum is VASP's, of independent electrons on a 3×3×3 mesh, with the empty bands raised by HSE06's shift. Tauc's line is fitted where α is 30,000 to 200,000 per cm, and no gap is given where it ends well below the cells' lowest transitions. The index is at 633 nm, from our DFT code's ε∞, with that spectrum's dispersion.", "check_against_measurements": {"summary": "Against measurements on dense films and bulk glasses of oxides and oxynitrides, this method's mean error, and its root-mean-square error in a change, were: density 1% low and 5% (45 cases); Young's modulus 18% low and 21% (29 cases); index 1% high and 3% (34 cases); dielectric constant κ 3% low and 37% (76 cases); Tauc gap 13% low and 23% (31 cases, and 1 with no value). Over amorphous materials of all sorts, they were 1% high and 2% for 50 bond lengths, and 1% high and 13% for 53 coordination numbers. No formation energy or thermal conductivity was compared. Those cases had ε∞ from VASP's finite field at one k-point, so the index and κ with our DFT code's ε∞ haven't been compared with measurements.", "properties": {"density": {"bar": "met", "least_change_taken_as_resolved": "12%"}, "Young's modulus": {"bar": "missed, with an error in a change of 21% (23% among films), against a bar of 11% and 64% for predicting no change", "least_change_taken_as_resolved": "26%"}, "refractive index": {"bar": "missed, with an error in a change of 4.1% among films, against a bar of 3.5% and 19% for predicting no change", "least_change_taken_as_resolved": "7%"}, "dielectric constant κ": {"bar": "missed, with an error in a change of 37% (45% among films), against a bar of 15% and 90% for predicting no change", "least_change_taken_as_resolved": "57%"}, "mean bond length": {"bar": "missed, with an error in a change of 2.7% among films, against a bar of 2% and 22% for predicting no change", "least_change_taken_as_resolved": "4%"}, "mean coordination number": {"bar": "missed, with an error in a change of 13% (15% among films), against a bar of 10% and 69% for predicting no change", "least_change_taken_as_resolved": "17%"}}}, "atoms_in_the_cell": {"Ga": 6, "O": 64, "Sn": 26, "Zn": 3}, "density_g_per_cm3": 6.509, "youngs_modulus_gpa": 142.721, "mean_coordination": 5.6, "mean_bond_length_angstrom": 2.038, "formation_energy_ev_per_atom": -1.789, "static_dielectric_constant": 14.772, "refractive_index": 2.147, "tauc_gap_ev": 2.113, "bulk_modulus_gpa": 129.571, "shear_modulus_gpa": 54.208, "electronic_dielectric_constant": 4.364, "hse06_gap_between_levels_at_gamma_ev": 1.954, "failures": [], "structure_from_the_learned_potential": {"cubic_cell_side_angstrom": 10.64, "positions_angstrom": {"Ga": [[2.664, 6.792, 2.618], [3.244, 5.472, 5.82], [5.587, 3.583, 5.213], [10.056, 1.271, 6.888], [7.435, 3.201, 0.509], [3.381, 4.163, 10.506]], "O": [[9.922, 4.882, 6.693], [0.968, 2.865, 2.234], [7.439, 9.745, 9.703], [3.75, 5.829, 9.816], [4.392, 2.325, 6.158], [6.581, 8.894, 2.043], [5.11, 0.9, 2.704], [10.42, 2.496, 8.388], [0.185, 2.286, 5.516], [8.475, 0.301, 1.706], [0.472, 8.58, 7.198], [7.467, 6.394, 3.116], [3.586, 8.897, 8.136], [2.258, 4.171, 5.001], [2.104, 9.44, 5.053], [2.694, 1.785, 4.126], [9.128, 7.282, 8.116], [0.083, 7.076, 4.865], [3.412, 1.5, 9.656], [2.145, 5.136, 2.004], [6.452, 1.605, 0.58], [5.693, 7.157, 7.834], [1.504, 0.825, 7.359], [7.262, 4.597, 5.206], [7.273, 5.147, 8.041], [4.947, 5.013, 6.341], [7.038, 3.405, 2.422], [8.16, 7.547, 5.642], [8.92, 1.902, 3.633], [9.9, 4.54, 3.588], [2.848, 0.241, 1.507], [5.803, 0.888, 8.012], [8.054, 7.279, 0.294], [4.681, 4.258, 3.688], [8.497, 2.532, 6.681], [4.541, 6.555, 1.999], [3.88, 3.126, 1.322], [9.753, 10.101, 5.493], [10.246, 8.833, 0.236], [4.39, 10.21, 5.67], [3.912, 8.93, 2.966], [9.184, 0.128, 8.018], [6.565, 4.944, 0.463], [10.328, 6.141, 1.399], [5.527, 7.619, 10.19], [1.317, 8.09, 2.591], [5.67, 7.483, 4.928], [7.069, 10.277, 4.351], [9.161, 8.405, 3.078], [0.481, 10.49, 2.763], [6.541, 2.024, 4.873], [2.723, 8.213, 0.316], [0.578, 0.761, 0.144], [4.881, 10.005, 10.53], [4.958, 3.782, 9.413], [6.881, 9.45, 7.059], [1.614, 3.698, 10.271], [9.33, 2.928, 0.936], [2.54, 3.15, 7.816], [2.339, 6.42, 7.111], [7.721, 2.807, 9.351], [9.663, 4.922, 9.859], [3.037, 6.733, 4.473], [0.892, 6.654, 9.151]], "Sn": [[2.735, 7.336, 9.058], [0.266, 6.604, 6.981], [7.238, 8.343, 3.916], [5.845, 5.754, 9.393], [4.5, 1.167, 0.774], [8.982, 9.03, 7.068], [2.142, 2.367, 5.975], [5.693, 9.121, 8.776], [1.417, 1.891, 9.271], [0.294, 9.059, 4.225], [6.719, 6.233, 6.349], [4.446, 2.393, 8.145], [8.951, 3.9, 8.243], [9.771, 6.94, 10.083], [10.165, 1.445, 2.046], [8.225, 9.169, 0.82], [3.913, 8.465, 4.901], [6.133, 0.412, 6.005], [1.341, 9.604, 1.067], [9.098, 3.443, 5.0], [0.199, 4.28, 0.952], [9.56, 6.407, 3.253], [6.019, 5.156, 2.419], [7.039, 1.325, 2.942], [4.761, 8.458, 1.193], [2.77, 3.493, 3.05]], "Zn": [[2.066, 9.674, 7.031], [7.698, 0.928, 9.126], [3.386, 0.188, 3.414]]}}, "structure_relaxed_by_dft": {"cubic_cell_side_angstrom": 10.642, "positions_angstrom": {"Ga": [[2.693, 6.8, 2.574], [3.221, 5.45, 5.824], [5.581, 3.584, 5.226], [10.038, 1.27, 6.891], [7.384, 3.157, 0.466], [3.316, 4.29, 0.028]], "O": [[9.927, 4.909, 6.689], [0.952, 2.909, 2.234], [7.452, 9.695, 9.704], [3.737, 5.879, 9.826], [4.373, 2.322, 6.172], [6.592, 8.894, 2.069], [5.236, 0.86, 2.609], [10.414, 2.5, 8.395], [0.196, 2.302, 5.526], [8.438, 0.354, 1.682], [0.439, 8.602, 7.283], [7.497, 6.383, 3.13], [3.589, 8.901, 8.107], [2.242, 4.156, 4.967], [2.091, 9.38, 5.115], [2.707, 1.756, 4.11], [9.092, 7.301, 8.151], [0.064, 7.105, 4.887], [3.389, 1.449, 9.608], [2.285, 5.12, 1.856], [6.363, 1.594, 0.258], [5.637, 7.138, 7.837], [1.49, 0.832, 7.362], [7.252, 4.608, 5.188], [7.276, 5.168, 8.041], [4.929, 4.998, 6.362], [6.987, 3.299, 2.37], [8.147, 7.567, 5.677], [8.969, 1.922, 3.659], [9.902, 4.571, 3.577], [2.899, 0.219, 1.561], [5.769, 0.914, 8.005], [8.115, 7.268, 0.397], [4.695, 4.232, 3.678], [8.5, 2.564, 6.665], [4.592, 6.524, 1.994], [3.875, 3.066, 1.327], [9.775, 10.119, 5.539], [10.274, 8.867, 0.246], [4.412, 10.244, 5.474], [3.909, 8.867, 2.966], [9.093, 0.162, 8.02], [6.581, 4.933, 0.47], [10.408, 6.144, 1.403], [5.62, 7.584, 10.223], [1.308, 8.083, 2.602], [5.659, 7.477, 4.941], [7.122, 10.269, 4.411], [9.159, 8.439, 3.091], [0.458, 10.501, 2.768], [6.533, 2.012, 4.911], [2.722, 8.206, 0.319], [0.62, 0.785, 0.169], [4.863, 9.951, 10.512], [4.902, 3.824, 9.453], [6.824, 9.426, 7.075], [1.601, 3.708, 10.258], [9.304, 2.925, 0.921], [2.525, 3.181, 7.79], [2.33, 6.461, 7.087], [7.729, 2.847, 9.304], [9.66, 4.949, 9.857], [3.041, 6.679, 4.44], [0.89, 6.639, 9.151]], "Sn": [[2.716, 7.357, 9.047], [0.251, 6.636, 6.985], [7.235, 8.334, 3.936], [5.829, 5.726, 9.397], [4.497, 1.141, 0.719], [8.95, 9.051, 7.108], [2.15, 2.351, 5.961], [5.698, 9.076, 8.801], [1.421, 1.91, 9.263], [0.293, 9.085, 4.238], [6.705, 6.235, 6.359], [4.431, 2.446, 8.171], [8.964, 3.921, 8.236], [9.791, 6.973, 10.099], [10.174, 1.462, 2.032], [8.239, 9.183, 0.84], [3.878, 8.419, 4.909], [6.117, 0.409, 6.042], [1.371, 9.622, 1.1], [9.143, 3.485, 5.015], [0.156, 4.272, 0.9], [9.596, 6.445, 3.228], [6.062, 5.124, 2.433], [7.11, 1.297, 3.054], [4.795, 8.427, 1.2], [2.778, 3.471, 3.036]], "Zn": [[2.033, 9.68, 7.069], [7.569, 0.944, 9.186], [3.587, 0.202, 3.468]]}}, "run_times": ["r²SCAN response to a field in our DFT code, 4 runs (99 to 102 atoms): 25 to 30 s each on one H100."]}